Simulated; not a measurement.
{"formula": "TbVO2(SeO3)2", "space_group": "P2_1/m", "property": "band gap", "method": {"name": "HSE06, without phonons or spin–orbit coupling", "program": "our DFT code", "known_error": "In our tests on 25 oxides of early transition metals to which it gave 2 to 4 eV, HSE06 missed the measured gap, mostly an edge of absorption, by 0.4 eV on average, and was usually too wide."}, "notes": ["Real 4f levels can lie within the gap, and absorb light below it.", "Coordinates of k are in the reciprocal axes of the conventional cell.", "The remaining notes are on the crystal's structure and ground state.", "Tb is calculated as trivalent, with its 4f electrons held in the core, so their moment and levels are left out. Its PAW file is pslibrary's, regenerated with an added f projector that was set by agreement with VASP."], "values": {"band_gap_eV": 2.75, "gap_type": "direct", "valence_top_at": "zone-boundary point k = (0.5, 0, −0.5)", "conduction_bottom_at": "zone-boundary point k = (0.5, 0, −0.5)", "least_direct_gap_eV": 2.75}, "structure": {"cell": {"a": 6.686, "b": 6.943, "c": 13.512, "beta": 90.96}, "sites": [["Tb", "2e", 0.0775, 0.25, 0.0658], ["Tb", "2e", 0.6314, 0.25, 0.8638], ["V", "4f", 0.3784, 0.0092, 0.6187], ["Se", "2e", 0.0378, 0.25, 0.3464], ["Se", "2e", 0.1129, 0.25, 0.84], ["Se", "2e", 0.5481, 0.25, 0.1339], ["Se", "2e", 0.7982, 0.25, 0.594], ["O", "2e", 0.3067, 0.25, 0.5773], ["O", "2e", 0.3118, 0.25, 0.9189], ["O", "2e", 0.5758, 0.25, 0.3843], ["O", "2e", 0.7114, 0.25, 0.0378], ["O", "2e", 0.7962, 0.25, 0.7177], ["O", "2e", 0.9827, 0.25, 0.2257], ["O", "4f", 0.0231, 0.577, 0.0984], ["O", "4f", 0.0962, 0.5541, 0.6116], ["O", "4f", 0.3573, 0.5552, 0.4336], ["O", "4f", 0.3787, 0.0739, 0.1031], ["O", "4f", 0.4214, 0.059, 0.7341]], "relaxed_in": "r²SCAN", "starting_structure": "a measured one from the Crystallography Open Database"}, "ground_state": {"method": "r²SCAN", "program": "our DFT code", "energy_above_hull_meV_per_atom": 0, "band_gap_eV": 1.87, "magnetic_order_without_4f_moments": "none"}, "notes_on_the_results": {"notes": ["The conduction bands are as low at the zone-boundary point k = (0.5, 0, 0), to within 0.01 eV.", "The remaining notes are on the crystal's structure and ground state.", "Tb's filled 4f level can really lie above the anions' bands, and narrow the gap greatly. Tb₂O₃'s measured optical gap is 3.8 eV (quoted by Gillen et al., arXiv:1208.0503), while in our test HSE06 gave 5.1 with Tb's 4f shell frozen."]}, "run_times": {"this_property": ["Our DFT code, HSE06 single point with band energies (48 atoms, 18 k-points, bands at 8 k-points): 10 min on 32 vCPUs (AMD EPYC)."]}}